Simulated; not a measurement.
{"material": "amorphous Hf₀.₉Be₀.₁O₁.₉ on GaN", "family": "amorphous insulators on GaN and silicon carbide", "design": {"channel": "GaN", "host": "Hf", "guest": "Be", "share": 0.1, "nitrogen": 0}, "what": "one cell of amorphous Hf₀.₉Be₀.₁O₁.₉", "formula": "Be4Hf32O68", "method": "Quenched from the melt with the learned potential PET-MAD, which also gave the vibrations, and relaxed with its cell in r²SCAN (our DFT code). The gap with vibrations is from one snapshot, so its difference from the gap at rest is noisy. A gap is at Γ. It passes over one filled level for every 20 anions, and up to as many empty ones that are spread over fewer than ten atoms. The optical permittivity is from r²SCAN in VASP.", "check_against_measurements": {"summary": "Barriers for holes were compared with 18 photoemission values from three groups, mostly of simple oxides on GaN. A change of insulator within one group's values was 0.63 eV off, against 1.03 eV for predicting no change, but among the metal oxides alone it was hardly better than predicting no change. Barriers for electrons failed the same check (1.6 eV off, no better than no change), and oxynitrides, the interface's own dipole and the other properties are unchecked.", "properties": {"barrier for holes": {"bar": "missed, with an error in a change of 0.63 eV, where 0.5 was allowed and predicting no change gives 1.03", "least_change_taken_as_resolved": "0.65 eV"}}, "failed": {"barrier for electrons": "an error in a change of 1.63 eV, against a bar of 0.50 and 1.60 for predicting no change"}}, "known_limit": "Against 12 measured cases on GaN and SiC, ten of this method's conduction edges were within about 0.8 eV, as often high as low. MgO's was about 3 eV too low, and that of an oxide of Al and Ti 1.5 eV too high. So a change in the barrier for electrons between insulators was no better than predicting none.", "caveats": ["By our own rule, a cell is partly crystallised if its cations' strongest Bragg peak is over half a perfect crystal's. Glassy ones have 0.15 to 0.4 of it, and some lie between.", "The hybrid's gaps of these glasses can miss those of real films by about 2 eV either way. Silica's is 9.9 eV against a measured 8.9 (Afanas'ev and Stesmans, 2000), and MgO's barriers on GaN are 2.3 eV for holes and 0.1 for electrons, against a measured 1.2 and 2.8 (Supardan and colleagues, 2019)."], "quench_ps": 14.1, "partly_crystallised": false, "density_g_cm3": 8.678, "optical_permittivity_zz": 4.08, "gap_ev": {"r2scan": 4.619, "hse06": 5.742, "dielectric_dependent_pbe0": 6.454, "dielectric_dependent_pbe0_with_vibrations": 6.308}, "cations": {"Be": {"anions_around": 3.5, "median_bond_angstrom": 1.586}, "Hf": {"anions_around": 6.375, "median_bond_angstrom": 2.102}}, "largest_force_left_ev_angstrom": 0.028, "structure_from_learned_potential": {"lattice_angstrom": [[10.956, 0.0, 0.0], [0.0, 10.956, 0.0], [0.0, 0.0, 10.956]], "sites_fractional": [["O", 0.8654, 0.022, 0.2033], ["O", 0.8084, 0.944, 0.4314], ["Hf", 0.4369, 0.8542, 0.8809], ["O", 0.3058, 0.3466, 0.8329], ["Be", 0.9369, 0.1196, 0.9141], ["Hf", 0.146, 0.2365, 0.074], ["O", 0.3171, 0.9955, 0.7767], ["O", 0.5206, 0.4782, 0.7297], ["Hf", 0.8664, 0.8387, 0.772], ["O", 0.6317, 0.7733, 0.2596], ["O", 0.9124, 0.3912, 0.4824], ["O", 0.1208, 0.1213, 0.6579], ["Hf", 0.8065, 0.1821, 0.1332], ["O", 0.8791, 0.2434, 0.2929], ["O", 0.4043, 0.1228, 0.4556], ["Hf", 0.6707, 0.1237, 0.8457], ["Hf", 0.9819, 0.061, 0.3276], ["O", 0.5568, 0.9812, 0.8064], ["Hf", 0.4858, 0.8947, 0.2003], ["O", 0.9636, 0.184, 0.0382], ["Hf", 0.9008, 0.3805, 0.9091], ["O", 0.198, 0.3505, 0.2054], ["Be", 0.1792, 0.0801, 0.5356], ["Hf", 0.1216, 0.9662, 0.767], ["O", 0.3043, 0.9186, 0.2272], ["Hf", 0.8612, 0.4945, 0.6409], ["O", 0.8039, 0.3773, 0.0619], ["O", 0.4374, 0.8031, 0.3677], ["O", 0.4308, 0.1858, 0.6876], ["O", 0.6715, 0.5001, 0.3064], ["O", 0.6983, 0.6006, 0.0397], ["Hf", 0.2589, 0.8394, 0.3939], ["O", 0.6613, 0.6901, 0.4959], ["Hf", 0.2502, 0.532, 0.1996], ["O", 0.2097, 0.6945, 0.2857], ["O", 0.6747, 0.0957, 0.0337], ["Hf", 0.7528, 0.3492, 0.3854], ["Hf", 0.4213, 0.0158, 0.6127], ["O", 0.5204, 0.2082, 0.9104], ["O", 0.0787, 0.8989, 0.346], ["O", 0.5011, 0.4168, 0.0214], ["Hf", 0.1249, 0.6801, 0.9591], ["Hf", 0.1435, 0.4316, 0.7754], ["O", 0.4142, 0.3737, 0.5033], ["Hf", 0.0389, 0.7242, 0.5833], ["O", 0.2524, 0.961, 0.5382], ["O", 0.24, 0.4721, 0.383], ["Hf", 0.5023, 0.1799, 0.1045], ["O", 0.4414, 0.6092, 0.5251], ["O", 0.18, 0.0848, 0.9339], ["O", 0.2662, 0.821, 0.9469], ["O", 0.0673, 0.5469, 0.6236], ["Hf", 0.5457, 0.3333, 0.6219], ["Hf", 0.529, 0.637, 0.3654], ["O", 0.5448, 0.0537, 0.2503], ["O", 0.6497, 0.2769, 0.1955], ["O", 0.4808, 0.6722, 0.8575], ["O", 0.9506, 0.7011, 0.4199], ["O", 0.1453, 0.1722, 0.4284], ["Hf", 0.0317, 0.2683, 0.5601], ["O", 0.0743, 0.5951, 0.1293], ["O", 0.9687, 0.9982, 0.8558], ["O", 0.088, 0.3347, 0.9281], ["Hf", 0.4088, 0.5012, 0.8862], ["Hf", 0.2997, 0.2869, 0.3853], ["O", 0.0017, 0.8988, 0.6317], ["O", 0.9737, 0.3497, 0.7162], ["O", 0.8357, 0.2064, 0.8638], ["O", 0.1929, 0.3573, 0.597], ["O", 0.4298, 0.2493, 0.2684], ["Hf", 0.5454, 0.6727, 0.6744], ["O", 0.852, 0.7488, 0.2133], ["Hf", 0.7421, 0.0795, 0.547], ["Be", 0.5095, 0.1524, 0.3597], ["O", 0.4079, 0.0021, 0.0352], ["Hf", 0.3476, 0.1695, 0.86], ["O", 0.4387, 0.8192, 0.6833], ["Hf", 0.2725, 0.5311, 0.553], ["O", 0.0804, 0.8286, 0.0818], ["O", 0.4329, 0.5627, 0.2288], ["O", 0.8357, 0.8083, 0.9433], ["Hf", 0.6424, 0.4549, 0.1231], ["O", 0.6983, 0.4282, 0.553], ["O", 0.6418, 0.207, 0.4384], ["Hf", 0.0332, 0.7392, 0.2376], ["O", 0.3286, 0.2217, 0.0447], ["O", 0.5546, 0.8279, 0.038], ["O", 0.9146, 0.1351, 0.5019], ["O", 0.5931, 0.9688, 0.5673], ["O", 0.027, 0.5444, 0.8771], ["O", 0.8744, 0.6793, 0.6615], ["O", 0.7687, 0.9944, 0.7183], ["Be", 0.638, 0.9161, 0.7016], ["O", 0.7874, 0.4663, 0.7994], ["O", 0.2138, 0.7107, 0.5237], ["Hf", 0.7268, 0.7658, 0.075], ["O", 0.6731, 0.2062, 0.6767], ["O", 0.273, 0.5668, 0.0047], ["O", 0.6809, 0.7835, 0.7322], ["Hf", 0.2139, 0.9607, 0.0736], ["O", 0.1218, 0.0872, 0.1861], ["O", 0.0721, 0.7786, 0.8014], ["Hf", 0.7803, 0.7763, 0.388], ["O", 0.2766, 0.5588, 0.7449]]}, "structure_after_r2scan": {"lattice_angstrom": [[10.994, 0.028, -0.014], [0.028, 10.922, -0.086], [-0.014, -0.086, 10.894]], "sites_fractional": [["O", 0.8645, 0.0204, 0.1977], ["O", 0.8102, 0.9437, 0.4279], ["Hf", 0.4388, 0.8548, 0.8811], ["O", 0.3052, 0.3467, 0.8335], ["Be", 0.9376, 0.1232, 0.9137], ["Hf", 0.1451, 0.2351, 0.0731], ["O", 0.318, 0.9954, 0.7762], ["O", 0.5188, 0.4759, 0.728], ["Hf", 0.8665, 0.8399, 0.7722], ["O", 0.6325, 0.7748, 0.2602], ["O", 0.9114, 0.3919, 0.4798], ["O", 0.1191, 0.123, 0.6597], ["Hf", 0.8061, 0.1825, 0.1302], ["O", 0.8765, 0.2398, 0.2933], ["O", 0.4024, 0.1194, 0.4548], ["Hf", 0.6697, 0.1248, 0.8462], ["Hf", 0.9781, 0.0581, 0.3258], ["O", 0.5558, 0.9824, 0.8045], ["Hf", 0.4864, 0.8949, 0.2017], ["O", 0.965, 0.1832, 0.0407], ["Hf", 0.8996, 0.3872, 0.9094], ["O", 0.1984, 0.3479, 0.208], ["Be", 0.1768, 0.0803, 0.5369], ["Hf", 0.1221, 0.968, 0.7661], ["O", 0.3047, 0.9165, 0.2272], ["Hf", 0.8613, 0.4966, 0.6392], ["O", 0.8029, 0.3792, 0.0632], ["O", 0.4368, 0.805, 0.3697], ["O", 0.4335, 0.1843, 0.687], ["O", 0.674, 0.5044, 0.3076], ["O", 0.6993, 0.6017, 0.0398], ["Hf", 0.2572, 0.8391, 0.393], ["O", 0.6625, 0.6911, 0.4971], ["Hf", 0.2516, 0.5302, 0.1996], ["O", 0.2108, 0.6923, 0.2857], ["O", 0.6726, 0.0948, 0.0338], ["Hf", 0.75, 0.3498, 0.384], ["Hf", 0.4218, 0.013, 0.6117], ["O", 0.5195, 0.2084, 0.9118], ["O", 0.0783, 0.8971, 0.3436], ["O", 0.5017, 0.419, 0.0199], ["Hf", 0.1288, 0.6807, 0.9568], ["Hf", 0.143, 0.4289, 0.775], ["O", 0.4111, 0.3725, 0.5045], ["Hf", 0.0413, 0.7232, 0.5839], ["O", 0.2497, 0.9605, 0.5404], ["O", 0.2404, 0.4722, 0.3838], ["Hf", 0.5009, 0.1797, 0.1059], ["O", 0.443, 0.6079, 0.5253], ["O", 0.1807, 0.084, 0.9348], ["O", 0.2686, 0.8206, 0.9455], ["O", 0.0662, 0.5458, 0.6241], ["Hf", 0.5457, 0.3306, 0.6182], ["Hf", 0.5296, 0.6396, 0.3666], ["O", 0.5451, 0.0538, 0.2523], ["O", 0.6495, 0.28, 0.1974], ["O", 0.4815, 0.6723, 0.8573], ["O", 0.9523, 0.6993, 0.4183], ["O", 0.1429, 0.1696, 0.4286], ["Hf", 0.0291, 0.2691, 0.5582], ["O", 0.0764, 0.5901, 0.128], ["O", 0.9691, 0.0004, 0.8551], ["O", 0.086, 0.3338, 0.9281], ["Hf", 0.4097, 0.5022, 0.8855], ["Hf", 0.2956, 0.2856, 0.3847], ["O", 0.0005, 0.8985, 0.6311], ["O", 0.9711, 0.3503, 0.7158], ["O", 0.8335, 0.2089, 0.869], ["O", 0.1917, 0.3559, 0.5956], ["O", 0.4292, 0.2495, 0.2707], ["Hf", 0.5487, 0.6713, 0.6741], ["O", 0.853, 0.7483, 0.2121], ["Hf", 0.7413, 0.0795, 0.5475], ["Be", 0.5068, 0.1531, 0.3611], ["O", 0.4078, 0.0024, 0.0373], ["Hf", 0.3482, 0.1704, 0.8592], ["O", 0.4411, 0.8174, 0.6822], ["Hf", 0.2745, 0.5312, 0.5542], ["O", 0.0834, 0.8251, 0.0821], ["O", 0.4352, 0.561, 0.2292], ["O", 0.8405, 0.8062, 0.944], ["Hf", 0.6413, 0.4577, 0.124], ["O", 0.6975, 0.4293, 0.5526], ["O", 0.6369, 0.2093, 0.4414], ["Hf", 0.033, 0.734, 0.2364], ["O", 0.3284, 0.2229, 0.0449], ["O", 0.5571, 0.8298, 0.0374], ["O", 0.9116, 0.1359, 0.503], ["O", 0.5944, 0.9681, 0.5665], ["O", 0.0269, 0.5448, 0.8782], ["O", 0.8748, 0.6815, 0.6589], ["O", 0.768, 0.9954, 0.7185], ["Be", 0.6392, 0.9169, 0.7011], ["O", 0.7876, 0.4726, 0.7991], ["O", 0.2153, 0.7098, 0.5235], ["Hf", 0.7285, 0.7673, 0.0741], ["O", 0.6748, 0.2079, 0.6784], ["O", 0.2765, 0.5689, 0.0063], ["O", 0.6816, 0.7851, 0.7347], ["Hf", 0.214, 0.9591, 0.0746], ["O", 0.1214, 0.0863, 0.186], ["O", 0.0755, 0.7786, 0.7984], ["Hf", 0.782, 0.7742, 0.3875], ["O", 0.2724, 0.5587, 0.7487]]}, "run_times": ["r²SCAN and HSE06 on the channel's crystal in our DFT code (4 atoms): 11 s on 16 vCPUs (Intel Xeon).", "melt, quench and vibrations of the glass with PET-MAD, 6 runs (104 atoms): 2,281 to 2,843 s each on 4 vCPUs (AMD EPYC).", "r²SCAN relaxation of the glass in our DFT code, 6 runs (104 atoms): 133 to 531 s each on 16 vCPUs (AMD EPYC).", "levels of the glass in our DFT code, once with HSE06 and twice with dielectric-dependent PBE0, 6 runs (104 atoms): 481 to 760 s each on 16 vCPUs (AMD EPYC).", "melt and quench of the insulator on the channel with PET-MAD, 10 runs (284 atoms): 1,080 to 3,690 s each on 16 vCPUs (AMD EPYC).", "r²SCAN relaxation of the stack in our DFT code, 10 runs (374 atoms): 522 to 1,413 s each on 16 vCPUs (AMD EPYC, Intel Xeon)."]}